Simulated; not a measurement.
{"formula": "BiP5", "space_group": "P2_1/m", "property": "lattice thermal conductivity", "of": {"temperature_K": 300}, "method": {"name": "harmonic phonons by finite displacements in r²SCAN", "program": "Our DFT code for the forces and phonopy 4.13 for the interpolation, with our own scripts for the force constants and sums", "known_error": "In our tests of r²SCAN, 11 of 136 crystals with a measured structure had an imaginary mode, and in 7 crystals whose lowest mode was at 20i to 73i cm⁻¹, VASP's lay within 9 cm⁻¹ of it."}, "notes": ["The electrons are smeared by 0.15 eV, which weakens any anomaly that comes from the Fermi surface.", "In a metal an imaginary mode can depend on the functional: in our test on a compound without moments, one of about 70i cm⁻¹ in r²SCAN was a real 75 in PBEsol.", "The k-points can move a metal's low modes far: in our tests a denser mesh raised one by half in one metal, and made a large imaginary one real in another.", "The vibrations are calculated without spin–orbit coupling, which can shift them with such heavy atoms."], "caution": "Some of these results are doubtful; see the notes after them.", "structure": {"cell": {"a": 5.068, "b": 9.592, "c": 5.591, "beta": 101.73}, "sites": [["Bi", "2e", 0.0215, 0.25, 0.4153], ["P", "2e", 0.3221, 0.25, 0.8982], ["P", "4f", 0.2961, 0.5193, 0.4002], ["P", "4f", 0.37, 0.585, 0.0455]], "relaxed_in": "r²SCAN", "starting_structure": "a calculated one from the Open Quantum Materials Database"}, "values": {"conductivity_W_per_m_K": null}, "ground_state": {"method": "r²SCAN", "program": "our DFT code", "energy_above_hull_meV_per_atom": 38, "magnetic_order": "none"}, "notes_on_the_results": {"notes": ["No conductivity was calculated, since the Boltzmann equation needs every phonon to be real.", "There are imaginary modes at 3 of the 8 wavevectors that were calculated. The lowest calculated mode is 42i cm⁻¹ at Γ. It has 64% of its kinetic energy on P and 36% on Bi, and moves the atoms mostly along b. P moves furthest. So the crystal, as calculated, would distort at 0 K, unless zero-point motion prevents it. Heat can make such a structure stable, which harmonic phonons can't show.", "The remaining notes are on the crystal's structure and ground state.", "The ground state's bands, in r²SCAN, touch or overlap only slightly, and that functional can close a real gap.", "Spin–orbit coupling takes the ground state's density of states at the Fermi level from 0.03 to 0.08 per eV per atom."]}, "run_times": {"this_property": ["Our DFT code, r²SCAN single point, 138 runs: from 11 s (12 atoms, 256 k-points) to 75 s (24 atoms, 240 k-points) on 16 vCPUs, summing to 78 min.", "phonopy, phonon spectrum and thermal properties from given force constants (12 atoms): 2 s on 4 vCPUs (AMD EPYC).", "phonopy, phonon density of states from given force constants (12 atoms): 2 s on 4 vCPUs (AMD EPYC).", "Together these used 21 vCPU-hours."]}}